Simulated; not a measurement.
{"formula": "YCu11Si", "space_group": "C2/m", "property": "plasma frequency and Fermi velocity", "method": {"name": "r²SCAN", "program": "The DFT code and BoltzTraP2 26.3.1", "known_error": "In our tests on 28 metals, its plasma frequencies missed the measured ones by 13% in the median and were mostly too high, most of all in the magnets Fe and FeSn, at 1.7 and 2.6 times the measured."}, "notes": ["BoltzTraP2 interpolated the bands from 2682 irreducible k-points. The sums over the Fermi surface are at 300 K, without spin–orbit coupling. The plasma frequency is Drude's, unscreened. All electrons are taken to have one mean free path λ, which isn't calculated. Correlations that make electrons heavier are left out."], "structure": {"cell": {"a": 4.724, "b": 11.871, "c": 6.387, "beta": 110.74}, "sites": [["Y", "2a", 0, 0, 0], ["Cu", "2c", 0, 0, 0.5], ["Cu", "4e", 0.25, 0.25, 0], ["Cu", "8j", 0.1058, 0.3882, 0.2247], ["Cu", "8j", 0.1729, 0.178, 0.3552], ["Si", "2d", 0, 0.5, 0.5]], "relaxed_in": "r²SCAN", "starting_structure": "a calculated one from the Alexandria database"}, "values": {"plasma_frequency_eV": 4.82, "rms_fermi_velocity_1e5_m_per_s": 5.79, "resistivity_times_mean_free_path_1e-16_ohm_m2": 13.1, "lowest_plasma_frequency_eV": 4.36, "highest_plasma_frequency_eV": 5.17, "resistivity_times_mean_free_path_along_best_axis_1e-16_ohm_m2": 11.7, "resistivity_times_mean_free_path_along_worst_axis_1e-16_ohm_m2": 15.4}, "ground_state": {"method": "r²SCAN", "program": "dft", "energy_above_hull_meV_per_atom": 28, "magnetic_order": "none"}, "notes_on_the_results": {"notes": ["The plasma frequency is 5.17 eV along b, 4.92 at 2° from c and 4.36 at 2° from the normal to the bc plane, with a root mean square of 4.82. On their own k-mesh, these sums have 0.34 states per eV and atom at the Fermi level.", "The resistivity times λ is 11.7 × 10⁻¹⁶ Ω m² along b, 12.8 at 3° from c and 15.4 at 3° from the normal to the bc plane, with a harmonic mean of 13.1."]}, "run_times": {"this_property": ["r²SCAN single point with band energies, 11 runs (13 atoms, 324 k-points): from 18 s (bands at 138 k-points) to 38 s (bands at 671 k-points) on 16 vCPUs (AMD EPYC), summing to 5.3 min.", "BoltzTraP2, band interpolation and Boltzmann transport, 4 runs (13 atoms, 6 bands): from 5 s (138 irreducible k-points) to 35 s (2,682 irreducible k-points) on 4 vCPUs (Intel Xeon), summing to 56 s.", "Together these used 89 vCPU-minutes."]}}